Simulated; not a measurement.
{"formula": "MgGa5", "space_group": "C2/m", "property": "orbital make-up of the electronic states", "method": {"name": "r²SCAN, with Löwdin's projections of the states", "program": "our DFT code", "known_error": "In our tests on 61 crystals, our DFT code and VASP agreed within 0.05 eV on a centre and 1 point on a share nine times in ten, but another choice of orbitals often changes a share by 10 to 60% of itself, and typically moves a centre by 0.1 eV, or by 0.3 for an early metal's d and 0.7 for a metal's p."}, "notes": ["Our DFT code projects the states on free atoms' orbitals, made orthogonal by Löwdin's method, and our own script averages over energy, so counts and shares are approximate.", "A shell's centre is the mean energy of the middle 80% of its filled states, over all its element's atoms, and its marks are the means around their 10% and 90% points. Its count includes its share of the bonds, so a formally empty shell has one too.", "Energies are from the Fermi level, and states are counted down to −17 eV. A shell may have gaps between its marks, so its centre is a mean and needn't be a level. Weight in a distant band can pull a mark far out, and the centre too.", "Densities of states are of both spins, and are converged to about 5%, except beside narrow peaks and in dips. Those at the Fermi level are averaged over about 0.1 eV, so beside a steep edge they take in its tail.", "The rest of the states lies in shells that aren't named, such as most elements' outer s, or in no orbital, as between the atoms. Most metals' empty p shells aren't projected on, so their neighbours' counts and shares take in part of that weight."], "structure": {"cell": {"a": 10.449, "b": 4.053, "c": 5.69, "beta": 115.25}, "sites": [["Mg", "2a", 0, 0, 0], ["Ga", "2c", 0, 0, 0.5], ["Ga", "4i", 0.3349, 0, 0.1172], ["Ga", "4i", 0.3429, 0, 0.6089]], "relaxed_in": "r²SCAN", "starting_structure": "a calculated one from the Alexandria database"}, "values": {"filled_shells": {"Ga 4s": {"electrons_per_atom": 1.2, "centre_eV": -5.66, "lower_mark_eV": -9.9, "upper_mark_eV": -1.3}, "Ga 4p": {"electrons_per_atom": 2.0, "centre_eV": -3.95, "lower_mark_eV": -8.8, "upper_mark_eV": -0.7}}, "states_at_the_fermi_level_per_eV_per_atom": 0.33, "mean_states_per_eV_per_atom_in_ranges_from_the_fermi_level": {"−1.5 to 0 eV": 0.36, "−0.3 to 0 eV": 0.33, "0 to 0.3 eV": 0.34, "0 to 1.5 eV": 0.37}, "shares_at_the_fermi_level_percent": {"Ga 4p": 70, "Ga 4s": 24, "the rest": 6}, "states_at_the_fermi_level_per_eV_per_atom_of_its_element": {"Ga 4s": 0.095, "Ga 4p": 0.28}}, "ground_state": {"method": "r²SCAN", "program": "our DFT code", "energy_above_hull_meV_per_atom": 102, "magnetic_order": "none"}, "notes_on_the_results": {"notes": ["Within 1.5 eV of the Fermi level the density of states, per eV and atom and averaged over about 0.1 eV, is highest (0.41) at +1.35 eV. Within 1.5 eV of the Fermi level it is lowest (0.33) at −0.10 eV."]}, "run_times": {"this_property": ["Our DFT code, r²SCAN single point with density of states (6 atoms, 700 k-points, 4,212-point k-mesh for the density of states): 31 s on 16 vCPUs (Intel Xeon)."]}}